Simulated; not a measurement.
{"formula": "La2Cu5Au5", "space_group": "Pmmm", "property": "orbital make-up of the electronic states", "method": {"name": "r²SCAN, with Löwdin's projections of the states", "program": "our DFT code", "known_error": "In our tests on 61 crystals, our DFT code and VASP agreed within 0.05 eV on a centre and 1 point on a share nine times in ten, but another choice of orbitals often changes a share by 10 to 60% of itself, and typically moves a centre by 0.1 eV, or by 0.3 for an early metal's d and 0.7 for a metal's p."}, "notes": ["Our DFT code projects the states on free atoms' orbitals, made orthogonal by Löwdin's method, and our own script averages over energy, so counts and shares are approximate.", "A shell's centre is the mean energy of the middle 80% of its filled states, over all its element's atoms, and its marks are the means around their 10% and 90% points. Its count includes its share of the bonds, so a formally empty shell has one too.", "Energies are from the Fermi level, and states are counted down to −12 eV, or −17 for La 5d. A shell may have gaps between its marks, so its centre is a mean and needn't be a level. Weight in a distant band can pull a mark far out, and the centre too.", "Densities of states are of both spins, and are converged to about 5%, except beside narrow peaks and in dips. Those at the Fermi level are averaged over about 0.1 eV, so beside a steep edge they take in its tail.", "The d shell of La is wide enough to take in part of the neighbours' states, so its weight in the filled states and at the Fermi level can be too high.", "The f shell of La is empty in the free atom, so its count is mixed in from other states, and its weight in the filled states and at the Fermi level depends much on the projection.", "These states are calculated without spin–orbit coupling, which would split Au 5d."], "caution": "Some of these results are doubtful; see the notes after them.", "structure": {"cell": {"a": 4.351, "b": 5.284, "c": 9.606}, "sites": [["La", "1a", 0, 0, 0], ["La", "1g", 0, 0.5, 0.5], ["Cu", "1d", 0.5, 0, 0.5], ["Cu", "4v", 0.5, 0.2488, 0.2595], ["Au", "1f", 0.5, 0.5, 0], ["Au", "2q", 0, 0, 0.333], ["Au", "2r", 0, 0.5, 0.1825]], "relaxed_in": "r²SCAN", "starting_structure": "a calculated one from the Alexandria database"}, "values": {"filled_shells": {"La 5d": {"electrons_per_atom": 2.2, "centre_eV": -3.16, "lower_mark_eV": -6.6, "upper_mark_eV": -0.3}, "La 4f": {"electrons_per_atom": 0.2, "centre_eV": -2.9, "lower_mark_eV": -5.9, "upper_mark_eV": -0.2}, "Cu 3d": {"electrons_per_atom": 9.8, "centre_eV": -2.77, "lower_mark_eV": -4.2, "upper_mark_eV": -2.0}, "Au 5d": {"electrons_per_atom": 9.6, "centre_eV": -5.11, "lower_mark_eV": -6.4, "upper_mark_eV": -3.1}}, "states_at_the_fermi_level_per_eV_per_atom": 0.48, "mean_states_per_eV_per_atom_in_ranges_from_the_fermi_level": {"−1.5 to 0 eV": 0.36, "−0.3 to 0 eV": 0.43, "0 to 0.3 eV": 0.58, "0 to 1.5 eV": 0.57}, "shares_at_the_fermi_level_percent": {"La 5d": 32, "Cu 3d": 13, "Au 5d": 7, "La 4f": 4, "the rest": 44}, "states_at_the_fermi_level_per_eV_per_atom_of_its_element": {"La 5d": 0.93, "La 4f": 0.1, "Cu 3d": 0.15, "Au 5d": 0.086}}, "ground_state": {"method": "r²SCAN", "program": "our DFT code", "energy_above_hull_meV_per_atom": 78, "magnetic_order": "none"}, "notes_on_the_results": {"notes": ["Within 1.5 eV of the Fermi level the density of states, per eV and atom and averaged over about 0.1 eV, is highest (0.61) at the upper end of that range. Within 1.5 eV of the Fermi level it is lowest (0.27) at the lower end of that range.", "The rest of the states lies in shells that aren't named, such as most elements' outer s, or in no orbital, as between the atoms. At the Fermi level it is so large that the named shells are a poor description. Most metals' empty p shells aren't projected on, so their neighbours' counts and shares take in part of that weight."]}, "run_times": {"this_property": ["Our DFT code, r²SCAN single point with density of states (12 atoms, 224 k-points, 1,365-point k-mesh for the density of states): 64 s on 16 vCPUs (Intel Xeon)."]}}